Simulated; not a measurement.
{"material": "amorphous Ge₂₀As₁₃Te₆₇", "family": "selector and phase-change alloys", "design": {"base": "Te", "second": "Ge", "second_percent": 20, "third": "As", "third_percent": 13, "fourth": null, "fourth_percent": 0}, "nominal_atomic_percent": {"As": 13.0, "Ge": 20.0, "Te": 67.0}, "method": "One cell of this glass, which learned potentials quenched from the melt and DFT then relaxed. One cell's values scatter about the glass's. The melts were cooled under a load, which was chosen to bring six trial glasses near their measured densities. So fast a quench leaves more disorder than a real glass has, and the composition may really crystallise or unmix. VASP then calculated the cells in r²SCAN+rVV10 at one k-point, without spin. A cell counts as relaxed if no force is over 0.15 eV/Å. A learned potential proposes how the ions follow a strain or a field, and directions in which it slides are pinned. That can leave one cell's modulus a fifth too high. The moduli are Voigt's averages, an upper bound. Neighbours are counted within 0.4 Å of the sum of their covalent radii but not across four-membered rings, and their means are over the atoms. The mean bond length averages each kind of bond's median. The formation energy is from the elements' crystals and molecules, whose runs had their own cutoff and k-meshes, with no correction. The electrons' responses are plain r²SCAN's. The spectrum is of independent electrons on a finer mesh, with the empty bands raised by HSE06's shift. Tauc's line is fitted where α is 100,000 to 400,000 per cm. The index is at 1550 nm, from that spectrum alone. The index leaves out the defects' absorption, below the Tauc gap or under 0.25 eV in r²SCAN. A nearly gapless cell's index can be a fifth from the others'.", "check_against_measurements": {"summary": "Against measurements on chalcogenide films and glasses, this method's mean error, and its root-mean-square error in a change, were: density 3% low and 4% (32 cases, and 1 with no value); Young's modulus 14% low and 20% (32 cases); index 7% high and 11% (18 cases); dielectric constant κ 4% high and 24% (8 cases, and 2 with no value); Tauc gap 22% low and 29% (27 cases). Over amorphous materials of all sorts, they were 1% high and 2% for 50 bond lengths, and 1% high and 13% for 53 coordination numbers. Between like materials the Tauc gap did no better than predicting no change. There were too few cases to judge dielectric constant κ. No formation energy or thermal conductivity was compared.", "properties": {"density": {"bar": "met", "least_change_taken_as_resolved": "10%"}, "Young's modulus": {"bar": "missed, with an error in a change of 20%, against a bar of 13% and 44% for predicting no change", "least_change_taken_as_resolved": "22%"}, "refractive index": {"bar": "missed, with an error in a change of 11%, against a bar of 3.5% and 22% for predicting no change", "least_change_taken_as_resolved": "13%"}, "mean bond length": {"bar": "missed, with an error in a change of 2.7% among films, against a bar of 2% and 22% for predicting no change", "least_change_taken_as_resolved": "4%"}, "mean coordination number": {"bar": "missed, with an error in a change of 13% (15% among films), against a bar of 10% and 69% for predicting no change", "least_change_taken_as_resolved": "17%"}}, "failed": {"Tauc gap, between like materials": "an error in a change of 29%, against a bar of 9% and 24% for predicting no change"}}, "atoms_in_the_cell": {"As": 12, "Ge": 20, "Te": 66}, "density_g_per_cm3": 5.419, "youngs_modulus_gpa": 20.611, "mean_coordination": 2.612, "mean_bond_length_angstrom": 2.665, "formation_energy_ev_per_atom": 0.076, "static_dielectric_constant": 24.689, "refractive_index": 4.36, "tauc_gap_ev": 0.634, "bulk_modulus_gpa": 16.408, "shear_modulus_gpa": 7.985, "electronic_dielectric_constant": 14.971, "hse06_gap_between_levels_at_gamma_ev": 0.784, "failures": [], "structure_from_the_learned_potential": {"cubic_cell_side_angstrom": 14.83, "positions_angstrom": {"As": [[3.157, 13.395, 8.96], [12.33, 4.746, 0.366], [12.214, 11.306, 7.901], [9.313, 5.975, 6.458], [14.634, 13.35, 3.289], [11.75, 11.772, 1.171], [13.506, 4.204, 9.797], [0.574, 4.095, 8.165], [0.546, 1.631, 8.547], [11.845, 4.564, 7.997], [1.277, 12.472, 13.57], [4.908, 12.995, 0.446]], "Ge": [[7.681, 1.642, 11.211], [8.423, 13.379, 13.395], [7.488, 4.885, 9.43], [3.903, 7.224, 2.198], [9.478, 9.595, 5.825], [3.215, 7.849, 5.584], [0.604, 8.955, 7.286], [10.027, 11.648, 4.366], [5.351, 4.264, 1.743], [12.53, 8.039, 14.66], [4.22, 6.826, 8.707], [2.827, 4.516, 13.763], [1.767, 0.76, 13.075], [11.933, 7.014, 8.283], [8.383, 14.81, 4.952], [5.96, 12.646, 6.678], [10.484, 2.032, 13.992], [9.842, 7.706, 2.042], [9.155, 13.779, 8.845], [0.98, 5.655, 0.273]], "Te": [[10.471, 2.147, 5.741], [4.121, 5.552, 6.42], [4.415, 2.662, 14.724], [10.391, 7.629, 10.316], [10.519, 13.974, 6.509], [5.988, 6.602, 0.709], [4.204, 6.472, 12.737], [6.839, 14.016, 11.406], [9.726, 1.621, 9.562], [11.882, 8.446, 6.108], [3.625, 10.416, 11.008], [3.274, 4.879, 3.226], [1.656, 2.126, 4.778], [8.113, 2.835, 13.462], [14.743, 11.542, 6.895], [7.731, 7.708, 5.308], [9.819, 4.94, 10.668], [3.341, 13.58, 12.322], [2.472, 6.223, 10.547], [3.208, 1.219, 8.755], [6.671, 0.124, 7.605], [10.624, 4.84, 4.469], [1.338, 10.115, 12.458], [9.078, 10.581, 8.275], [9.128, 10.919, 13.027], [1.632, 11.623, 2.518], [0.53, 13.065, 9.447], [4.077, 12.882, 2.985], [5.474, 1.035, 3.286], [1.646, 0.967, 0.849], [5.755, 3.232, 10.425], [11.831, 13.006, 9.946], [0.712, 7.898, 4.892], [7.269, 12.186, 4.419], [3.341, 12.609, 6.358], [6.591, 7.321, 9.675], [10.441, 3.28, 1.465], [7.613, 4.059, 6.973], [6.333, 10.643, 8.318], [7.227, 3.197, 3.136], [4.667, 9.077, 3.823], [13.224, 11.048, 3.243], [10.06, 14.478, 2.612], [4.246, 1.482, 5.841], [12.824, 1.625, 9.809], [12.706, 10.25, 10.229], [0.102, 0.427, 6.253], [12.178, 1.037, 3.801], [12.56, 7.718, 2.388], [12.972, 10.537, 14.002], [1.806, 3.09, 11.823], [1.742, 8.024, 1.062], [14.447, 4.17, 1.895], [14.504, 14.247, 12.19], [14.23, 6.59, 13.193], [10.113, 7.327, 14.13], [10.82, 14.365, 13.368], [7.3, 14.083, 0.846], [14.285, 7.662, 9.323], [13.724, 4.475, 6.16], [12.576, 3.202, 13.052], [13.909, 14.615, 1.087], [6.345, 10.327, 12.58], [5.292, 10.388, 0.277], [9.521, 10.459, 1.896], [3.291, 9.214, 7.857]]}}, "structure_relaxed_by_dft": {"cubic_cell_side_angstrom": 14.89, "positions_angstrom": {"As": [[3.361, 13.456, 8.881], [12.255, 4.773, 0.504], [12.388, 11.278, 7.785], [9.316, 6.097, 6.365], [14.85, 13.354, 3.249], [12.156, 11.925, 1.001], [13.041, 4.161, 9.945], [0.303, 3.81, 8.651], [0.333, 1.31, 8.848], [11.762, 4.584, 7.847], [1.664, 12.567, 13.808], [5.103, 12.183, 0.595]], "Ge": [[7.695, 1.698, 11.002], [8.209, 13.44, 13.178], [7.416, 5.062, 9.449], [3.92, 7.282, 2.327], [9.384, 9.692, 5.331], [3.208, 7.858, 5.695], [0.583, 8.802, 7.327], [10.296, 11.961, 4.042], [5.376, 4.286, 1.8], [12.602, 8.112, 14.648], [4.002, 6.868, 8.942], [2.747, 4.517, 13.99], [1.701, 0.856, 13.23], [11.871, 7.036, 8.208], [8.622, 0.049, 4.826], [6.168, 12.883, 6.552], [10.427, 1.973, 14.125], [9.787, 8.094, 1.846], [9.274, 13.681, 8.68], [0.896, 5.628, 0.469]], "Te": [[10.703, 2.168, 5.603], [3.766, 5.501, 6.735], [4.388, 2.684, 14.854], [10.395, 7.696, 10.289], [10.709, 14.038, 6.388], [6.008, 6.661, 0.825], [4.114, 6.503, 12.946], [6.805, 14.156, 11.078], [9.672, 1.627, 9.125], [11.84, 8.512, 6.04], [4.263, 10.519, 10.993], [3.298, 4.907, 3.272], [1.475, 2.246, 5.093], [8.139, 2.811, 13.289], [0.129, 11.433, 6.922], [7.657, 7.621, 5.121], [9.622, 5.129, 10.9], [3.655, 13.994, 12.839], [2.264, 6.464, 10.849], [2.979, 1.248, 8.886], [6.828, 0.35, 7.4], [10.818, 4.878, 4.51], [2.219, 10.219, 12.802], [9.15, 10.44, 7.917], [8.761, 10.96, 12.533], [1.763, 11.578, 2.598], [0.894, 12.608, 9.435], [4.076, 13.065, 2.891], [5.346, 1.099, 3.377], [1.508, 1.202, 0.942], [5.721, 3.299, 10.362], [11.976, 13.127, 9.69], [0.672, 7.897, 4.891], [7.438, 12.273, 4.309], [3.504, 12.71, 6.33], [6.4, 7.432, 9.845], [10.192, 3.408, 1.468], [7.6, 4.204, 6.989], [6.457, 10.831, 8.122], [7.199, 3.153, 3.233], [4.695, 9.191, 3.923], [13.42, 11.024, 3.142], [10.249, 14.466, 2.508], [4.1, 1.514, 5.923], [12.242, 1.653, 10.236], [12.778, 10.396, 10.224], [14.798, 0.427, 6.418], [12.365, 1.089, 3.549], [12.484, 7.886, 2.344], [13.287, 10.551, 13.933], [1.78, 3.156, 11.952], [1.667, 8.021, 1.277], [14.316, 4.316, 2.166], [14.804, 14.06, 12.26], [14.283, 6.499, 13.352], [10.168, 7.436, 14.081], [10.653, 14.348, 13.324], [7.081, 13.942, 0.603], [14.199, 7.69, 9.342], [13.943, 4.422, 6.407], [12.621, 3.102, 13.356], [14.001, 14.614, 1.085], [6.258, 10.06, 13.178], [6.39, 9.991, 1.417], [9.749, 10.873, 1.45], [3.16, 9.254, 8.039]]}}, "run_times": ["melt and quench on a learned NEP in LAMMPS, and an anneal on PET-MAD-S 1.6, 6 runs (98 to 102 atoms): 897 to 1,149 s each on 4 vCPUs (AMD EPYC).", "r²SCAN+rVV10 relaxation in VASP, 6 runs (98 to 102 atoms): 806 to 1,910 s each on 16 vCPUs (AMD EPYC, Intel Xeon).", "r²SCAN response to a field in VASP, 4 runs (98 to 102 atoms): 1,961 to 3,389 s each on 16 vCPUs (AMD EPYC, Intel Xeon).", "r²SCAN+rVV10 force constants in VASP, 4 runs (98 to 102 atoms): 547 to 1,022 s each on 16 vCPUs (AMD EPYC, Intel Xeon).", "r²SCAN+rVV10 elastic constants in VASP, 6 runs (98 to 102 atoms): 855 to 1,613 s each on 16 vCPUs (AMD EPYC, Intel Xeon).", "HSE06 levels in VASP, 4 runs (98 to 102 atoms): 203 to 274 s each on 16 vCPUs (AMD EPYC, Intel Xeon).", "r²SCAN optical spectrum in VASP, 4 runs (98 to 102 atoms): 563 to 1,062 s each on 16 vCPUs (AMD EPYC, Intel Xeon)."]}